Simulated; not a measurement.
{"material": "amorphous Sb₂₅Se₇₅", "family": "selector and phase-change alloys", "design": {"base": "Se", "second": "Sb", "second_percent": 25, "third": null, "third_percent": 0, "fourth": null, "fourth_percent": 0}, "nominal_atomic_percent": {"Sb": 25.0, "Se": 75.0}, "method": "One cell of this glass. A learned potential (a NEP) made a melt of about 100 atoms at 1400 K. The DFT code then cooled it on r²SCAN+rVV10's own forces, from 1200 to 300 K at 14 K/ps under 0.3 GPa, at Γ, with large-core PAW datasets, a cutoff of 300 eV, a smearing of 0.15 eV, steps of 10 fs and a loose convergence of the electrons. It then relaxed the atoms and the volume at 0 K, with its usual datasets. One cell's values scatter about the glass's. The load was chosen to bring six trial glasses near their measured densities when a learned potential cooled them. So fast a quench leaves more disorder than a real glass has, and the composition may really crystallise or unmix. The DFT code calculated the cells in r²SCAN+rVV10 at Γ, without spin. A cell counts as relaxed if no force is over 0.15 eV/Å. A learned potential proposes how the ions follow a strain or a field, and directions in which it slides are pinned. That can leave one cell's modulus a fifth too high. The moduli are Voigt's averages, an upper bound. Neighbours are counted within 0.4 Å of the sum of their covalent radii but not across four-membered rings, and their means are over the atoms. The mean bond length averages each kind of bond's median. The formation energy is from the elements' crystals, in the same build and at the same cutoff but on their own k-meshes, with no correction. The electrons' responses are plain r²SCAN's. ε∞ and the Born charges are by perturbation theory, on a shifted 2×2×2 mesh. The spectrum is the DFT code's, of independent electrons on a 2×2×2 mesh, with the empty bands raised by HSE06's shift. Tauc's line is fitted where α is 100,000 to 400,000 per cm. The index is at 1550 nm, from that spectrum alone. The index leaves out the defects' absorption, below the Tauc gap or under 0.25 eV in r²SCAN. From that cut up to the foot of the range of Tauc's fit, or to 0.2 eV above the cut if that is higher, ε₂ is capped by a curve of Tauc's form, (1 − cut/E)², which is scaled to meet the spectrum there, so that ε₂ falls to zero with no step. That shape is a choice. The cut, and the share of ε₂ that the cap keeps, are the whole glass's. A nearly gapless cell's index can be a fifth from the others'.", "check_against_measurements": "None of these values has been checked against measurements.", "atoms_in_the_cell": {"Sb": 26, "Se": 77}, "density_g_per_cm3": 4.759, "youngs_modulus_gpa": null, "mean_coordination": 2.272, "mean_bond_length_angstrom": 2.534, "formation_energy_ev_per_atom": -0.075, "static_dielectric_constant": 14.436, "refractive_index": 2.887, "tauc_gap_ev": null, "bulk_modulus_gpa": null, "shear_modulus_gpa": null, "electronic_dielectric_constant": 8.573, "hse06_gap_between_levels_at_gamma_ev": 1.778, "failures": [], "structure_relaxed_by_dft": {"cubic_cell_side_angstrom": 14.777, "positions_angstrom": {"Sb": [[14.641, 9.982, 4.73], [5.211, 10.023, 12.775], [3.866, 0.381, 13.521], [5.137, 5.805, 8.784], [5.472, 3.875, 13.903], [12.4, 0.679, 10.998], [7.089, 12.098, 10.108], [12.504, 14.715, 0.273], [10.983, 14.363, 5.457], [9.517, 3.824, 1.464], [0.579, 9.333, 14.029], [11.911, 6.337, 3.254], [14.424, 5.525, 11.525], [0.707, 6.712, 6.193], [3.835, 2.293, 5.333], [5.716, 14.547, 7.296], [14.761, 14.195, 6.728], [0.357, 2.822, 14.706], [8.931, 6.409, 5.397], [1.684, 0.848, 10.316], [10.806, 2.97, 7.826], [3.25, 11.185, 2.917], [7.613, 6.833, 14.134], [8.561, 14.178, 14.74], [8.614, 7.744, 10.19], [5.211, 10.758, 6.094]], "Se": [[14.196, 11.656, 14.4], [13.563, 1.797, 1.758], [7.885, 1.994, 5.294], [5.623, 6.161, 12.613], [5.485, 14.122, 9.844], [8.239, 11.451, 3.033], [0.767, 9.752, 8.682], [0.816, 11.921, 3.266], [3.857, 7.773, 0.273], [5.795, 0.678, 2.601], [10.68, 6.024, 0.888], [3.246, 12.613, 6.308], [0.065, 5.377, 0.357], [11.872, 1.752, 13.316], [10.305, 12.295, 12.154], [3.03, 6.659, 10.113], [6.857, 1.407, 0.593], [10.32, 14.751, 1.736], [2.046, 8.766, 1.39], [2.977, 11.25, 13.506], [6.529, 12.222, 12.68], [2.787, 10.935, 9.128], [2.488, 3.03, 1.418], [12.938, 7.521, 5.939], [1.284, 5.18, 9.53], [4.762, 4.742, 4.883], [13.644, 8.041, 11.29], [8.959, 4.705, 8.538], [9.225, 13.621, 10.518], [2.059, 8.837, 5.398], [9.01, 9.52, 1.898], [7.089, 12.436, 6.799], [1.343, 2.162, 4.475], [0.637, 13.553, 9.218], [0.837, 6.207, 3.668], [12.216, 11.211, 11.272], [10.516, 2.307, 10.293], [9.036, 4.441, 13.532], [10.444, 4.418, 4.282], [7.428, 6.708, 3.285], [7.082, 12.434, 1.269], [8.121, 0.955, 7.403], [7.396, 8.71, 6.402], [2.91, 0.726, 1.201], [12.959, 4.533, 8.198], [13.461, 8.178, 0.843], [12.171, 6.721, 8.058], [3.909, 6.21, 6.481], [10.603, 9.231, 9.361], [7.15, 4.573, 2.378], [4.155, 13.356, 4.217], [2.937, 2.738, 7.725], [1.519, 5.854, 13.287], [12.526, 10.007, 1.946], [1.448, 14.62, 12.705], [8.453, 8.76, 12.597], [10.676, 10.429, 0.55], [7.445, 4.71, 6.707], [14.314, 2.307, 10.298], [13.078, 14.161, 3.907], [9.809, 10.957, 8.015], [3.648, 2.752, 12.498], [4.641, 9.655, 8.434], [7.672, 0.067, 3.882], [11.773, 7.329, 12.52], [13.9, 4.643, 3.364], [0.17, 2.052, 6.536], [11.974, 12.132, 4.564], [12.298, 14.473, 7.659], [14.224, 10.988, 7.182], [3.648, 12.474, 0.61], [7.514, 2.949, 12.517], [14.121, 12.321, 12.133], [9.379, 9.893, 5.966], [5.709, 9.257, 0.443], [4.979, 3.221, 8.861], [10.558, 6.141, 10.869]]}}, "notes_on_the_results": {"why_null": "Values of tauc_gap_ev that aren't known to be sound are left out. Values of youngs_modulus_gpa, bulk_modulus_gpa and shear_modulus_gpa that aren't known to be sound are left out."}, "run_times": ["melt and quench on a learned NEP in LAMMPS, and an anneal on PET-MAD-S 1.6, of which only 4 hot melts are used here, 6 runs (97 to 103 atoms): 1,225 to 1,747 s each on 4 vCPUs (AMD EPYC).", "r²SCAN+rVV10 dynamics in the DFT code, for one of a quench's four stages, 16 runs (97 to 103 atoms): 2,170 to 11,872 s each on 16 vCPUs (AMD EPYC, Intel Xeon).", "r²SCAN+rVV10 relaxation, 4 runs (97 to 103 atoms): 121 to 397 s each on 8 vCPUs (AMD EPYC, Intel Xeon).", "r²SCAN+rVV10 elastic constants in the DFT code, with the ions' moves proposed by the learned potential PET-MAD-S 1.6, 4 runs (97 to 103 atoms): 224 to 426 s each on 16 vCPUs (Intel Xeon).", "r²SCAN optical spectrum and HSE06 levels in the DFT code, 4 runs (97 to 103 atoms): 126 to 503 s each on 16 vCPUs (AMD EPYC, Intel Xeon).", "r²SCAN response to a field in the DFT code, 4 runs (97 to 103 atoms): 526 to 849 s each on 16 vCPUs (Intel Xeon).", "r²SCAN+rVV10 force constants in the DFT code, along moves proposed by the learned potential PET-MAD-S 1.6, 4 runs (97 to 103 atoms): 157 to 685 s each on 16 vCPUs (Intel Xeon)."]}